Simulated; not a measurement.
{"formula": "BaCuSn2Se4", "space_group": "Cmcm", "property": "plasma frequency and Fermi velocity", "method": {"name": "r²SCAN+rVV10", "program": "The DFT code and BoltzTraP2 26.3.1", "known_error": "In our tests on 28 metals, its plasma frequencies missed the measured ones by 13% in the median and were mostly too high, most of all in the magnets Fe and FeSn, at 1.7 and 2.6 times the measured."}, "notes": ["BoltzTraP2 interpolated the bands from 258 irreducible k-points. The sums over the Fermi surface are at 300 K, without spin–orbit coupling. The plasma frequency is Drude's, unscreened. All electrons are taken to have one mean free path λ, which isn't calculated. Correlations that make electrons heavier are left out."], "values": {"plasma_frequency_eV": 2.27, "rms_fermi_velocity_1e5_m_per_s": 4.19, "resistivity_times_mean_free_path_1e-16_ohm_m2": 41.6, "lowest_plasma_frequency_eV": 1.95, "highest_plasma_frequency_eV": 2.81, "resistivity_times_mean_free_path_along_best_axis_1e-16_ohm_m2": 26.9, "resistivity_times_mean_free_path_along_worst_axis_1e-16_ohm_m2": 60.0}, "structure": {"cell": {"a": 4.233, "b": 13.649, "c": 14.489}, "sites": [["Ba", "4c", 0, 0.1071, 0.25], ["Cu", "4c", 0, 0.8396, 0.25], ["Sn", "8f", 0, 0.3672, 0.056], ["Se", "4a", 0, 0, 0], ["Se", "4c", 0, 0.4247, 0.25], ["Se", "8f", 0, 0.2711, 0.6168]], "relaxed_in": "r²SCAN+rVV10", "starting_structure": "a calculated one from the Alexandria database"}, "ground_state": {"method": "r²SCAN+rVV10", "program": "dft", "energy_above_hull_meV_per_atom": 49, "magnetic_order": "none"}, "notes_on_the_results": {"notes": ["The plasma frequency is 2.81 eV along c, 1.96 along b and 1.95 along a, with a root mean square of 2.27. On their own k-mesh, these sums have 0.29 states per eV and atom at the Fermi level.", "The resistivity times λ is 26.9 × 10⁻¹⁶ Ω m² along c, 54.6 along b and 60.0 along a, with a harmonic mean of 41.6."]}, "run_times": {"this_property": ["r²SCAN+rVV10 single point with band energies, 5 runs (16 atoms, 108 k-points): from 30 s (bands at 114 k-points) to 1.7 min (bands at 320 k-points) on 16 vCPUs (Intel Xeon), summing to 5.0 min.", "BoltzTraP2, band interpolation and Boltzmann transport, 3 runs (16 atoms, 4 bands): from 3 s (50 irreducible k-points) to 3 s (258 irreducible k-points) on 4 vCPUs (AMD EPYC), summing to 9 s.", "Together these used 81 vCPU-minutes."]}}